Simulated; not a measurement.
{"formula": "Ca(BH4)2", "space_group": "P4_2/m", "property": "orbital make-up of the electronic states", "method": {"name": "r²SCAN, with Löwdin's projections of the states", "program": "our DFT code", "known_error": "In our tests on 61 crystals, our DFT code and VASP agreed within 0.05 eV on a centre and 1 point on a share nine times in ten, but another choice of orbitals often changes a share by 10 to 60% of itself, and typically moves a centre by 0.1 eV, or by 0.3 for an early metal's d and 0.7 for a metal's p."}, "notes": ["Our DFT code projects the states on free atoms' orbitals, made orthogonal by Löwdin's method, and our own script averages over energy, so counts and shares are approximate.", "A shell's centre is the mean energy of the middle 80% of its filled states, over all its element's atoms, and its marks are the means around their 10% and 90% points. Its count includes its share of the bonds, so a formally empty shell has one too.", "Energies are from the valence-band top, and states are counted down to −12 eV, or −17 for B 2p. A shell may have gaps between its marks, so its centre is a mean and needn't be a level. Weight in a distant band can pull a mark far out, and the centre too.", "The shares of the highest filled and the lowest empty state are means over any states that are degenerate with them. Those within 0.3 eV can differ, since a flatter band nearby can outweigh that state.", "The rest of the states lies in shells that aren't named, such as most elements' outer s, or in no orbital, as between the atoms. Most metals' empty p shells aren't projected on, so their neighbours' counts and shares take in part of that weight.", "The empty d shell of Ca is projected on for the shares, and not for the counts.", "The d shell of Ca is wide enough to take in part of the neighbours' states, so its weight in the filled states can be too high.", "The remaining notes are on the crystal's structure and ground state.", "The gap in r²SCAN is typically 20 to 30% too narrow, by our tests."], "caution": "The crystal's structure or ground state is in some doubt; see the notes after the results.", "structure": {"cell": {"a": 6.685, "c": 4.373}, "sites": [["Ca", "2c", 0, 0.5, 0], ["B", "4j", 0.2792, 0.1845, 0], ["H", "4j", 0.0982, 0.1734, 0], ["H", "4j", 0.3336, 0.0111, 0], ["H", "8k", 0.2733, 0.6599, 0.2742]], "relaxed_in": "r²SCAN", "starting_structure": "a calculated one from the Materials Project"}, "values": {"filled_shells": {"B 2p": {"electrons_per_atom": 2.9, "centre_eV": -1.33, "lower_mark_eV": -2.4, "upper_mark_eV": -0.4}, "H 1s": {"electrons_per_atom": 1.0, "centre_eV": -2.53, "lower_mark_eV": -6.8, "upper_mark_eV": -0.5}}, "shares_within_0.3_eV_of_the_valence_band_top_percent": {"B 2p": 49, "H 1s": 48, "Ca 3d": 2, "the rest": 1}, "shares_within_0.3_eV_of_the_conduction_band_bottom_percent": {"Ca 3d": 74, "B 2p": 13, "H 1s": 7, "the rest": 6}, "shares_of_the_highest_filled_state_percent": {"B 2p": 51, "H 1s": 48, "the rest": 1}, "shares_of_the_lowest_empty_state_percent": {"Ca 3d": 76, "B 2p": 9, "H 1s": 8, "the rest": 7}}, "ground_state": {"method": "r²SCAN", "program": "our DFT code", "energy_above_hull_meV_per_atom": 9, "magnetic_order": "none"}, "notes_on_the_results": {"notes": ["The remaining notes are on the crystal's structure and ground state.", "The crystal's relaxation began in space group P4_2 with 22 atoms in the primitive cell, and ended within 0.03 Å of the higher symmetry of space group P4_2/m.", "The crystal lies 9 meV per atom above another structure of this formula, one from the Materials Project in space group Fddd."]}, "run_times": {"this_property": ["Our DFT code, r²SCAN single point with density of states, 2 runs (22 atoms, 96 k-points, 1,053-point k-mesh for the density of states): 16 to 18 s each on 16 vCPUs (AMD EPYC).", "Of these, the runs added for the analysis of the shells (methods run: r²SCAN) used 4.3 vCPU-minutes.", "Of these, the runs added for the analysis of the band edges (methods run: r²SCAN) used 4.8 vCPU-minutes.", "A calculation may also rest on runs that weren't added for it."]}}